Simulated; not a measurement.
{"defect": "interstitial Ga", "place": "6.4 Å into the amorphous In₃GaZn₂O₈ from interface 2, amorphous In₃GaZn₂O₈ over amorphous Al₂O₃", "stack": "amorphous Al₂O₃ on amorphous In₃GaZn₂O₈", "series": ["interstitial Ga in a stack of amorphous Al₂O₃ on amorphous In₃GaZn₂O₈, by its depth at interface 2, amorphous In₃GaZn₂O₈ over amorphous Al₂O₃"], "model": "The clean cell has 270 atoms and is 11.0 × 11.0 Å in the plane. It repeats 15 Å of amorphous In₃GaZn₂O₈ and 12 Å of amorphous Al₂O₃, with no vacuum. The periodic stack has 15 Å of amorphous In₃GaZn₂O₈ and 12 Å of amorphous Al₂O₃, with two abrupt interfaces and no hydrogen. Both glasses were melted and quenched together, with walls to keep their cations from mixing, on the learned potential NEP89, and then annealed on the learned potential PET-MAD, while a restraint kept the layers from polarising along the normal. This one was chosen from 8 that r²SCAN relaxed, by their energies, gaps, built-in fields and odd coordinations. It was quenched as InGaZnO₄, and In then replaced half of the Ga, evenly in depth and on the sites with more neighbours. r²SCAN aged it by keeping whichever of 882 local disturbances lowered it, and relaxed its atoms and its period at a fixed area. The glass rearranged on that replacement, with atoms moving by up to 2.1 Å, so a site may have other neighbours than in the InGaZnO₄ stack. It is one model of many possible local structures.", "method": "Plane-wave PAW DFT in our DFT code, with waves that fade out about a cutoff of 510 eV and end at 561, the one k-point (¼, ¼, ¼) and 0.01 eV of Gaussian smearing. The meta-GGA r²SCAN and the screened hybrid HSE06 each relaxed all the atoms, at a fixed lattice. The learned potential PET-MAD, which knows no charge, relaxed 76 starts near this site and proposed 28 forms. Rough neutral single points, and then the relaxed states' orbitals, suggested which charges could be stable with the Fermi level between about -0.2 and 2.5 eV on HSE06's scale below. No charge past ±4 was tried, nor past ±2 in a cell that differs from the clean one only by an O atom or an added H. r²SCAN relaxed the likeliest forms, and some that were built by rule, with the charge +3, +2, +1 or 0. In each charge that it held, it also relaxed any new form among the lowest two that another learned potential found from those forms and 32 or more distortions. That search had two rounds, whose starts and forms are counted together, repeats included. The second had more and other distortions, and handed up to twice as many forms to r²SCAN. HSE06 relaxed the lowest of them and further starts, with the charge +3 or +2. Each charge's lowest state was then solved again, in every functional, with a free spin and a search for lower electronic states. A charge counts only if it stays at the defect. Its periodic images are removed by this study's own solution of Komsa and Pasquarello's model, with a Gaussian charge and a fitted dipole between layers of calculated permittivity, lined up at the far atoms. As a check, HSE06 relaxed each state again in a cell of twice the area, without that search. A layer's band edges are calculated apart, in the same functional on a k-mesh, and lined up by the potential at its inner atoms. They are the bulk material's, and lack a thin layer's confinement, though a monolayer's are those of the lone sheet. A crystal's have r²SCAN's shift from spin–orbit coupling, which nothing else has, and a glass's lie in the tails of its bands. No energy has vibrations or temperature.", "known_errors": "Against 10 measured levels of dangling bonds at Si and SiC under SiO₂, HSE06 was 0.58 eV off on average (28% of the gap). That failed our check, as it did no better between like cases than predicting no change. On Si its +1/0 levels were on average 0.31 eV too low (28%), and its 0/−1 levels 0.13 eV too high (12%). On SiC those of a C adatom over a second-layer C, which may not be the measured centre, were 2.01 eV too high (62%). Against 46 measured levels of main-group defects in bulk crystals, placed in the middle of such stacks' channels, HSE06 gave a value for 43, and was 0.13 eV off on average (7% of the gap). That missed our marks, but beat predicting no change between like cases. Against 24 measured levels of transition metals placed likewise, HSE06 was 0.18 eV off on average (13% of the gap). That passed our check. Against 9 measured levels in insulators, which are less surely assigned, HSE06 gave a value for 7, and was 0.54 eV off on average (8% of the insulator's calculated gap), mostly too low. That missed our marks, but beat predicting no change between like cases. Against 36 measured valence offsets at insulators, HSE06 was 0.73 eV off on average (36% of their size), mostly too low. That missed our marks, but beat predicting no change between like cases. HSE06's isotropic hyperfine couplings were a median of 22% from 9 measured ones. That missed our marks, but beat predicting no change between like cases. A 4×4 k-mesh moved r²SCAN's formation energies of seven defects by up to 0.03 eV (about 1%) in a stack on Si that is 12 Å wide, and a Si vacancy's by 0.18 eV (about 5%) in one of 11 Å. The search for forms had one round unless the method says two, and it can miss a lower one, above all in a glass. After one round, a harder search put some charge over 0.1 eV lower in r²SCAN in 18 of 70 random defects, by 0.55 eV on average (19% of those formation energies) and up to 1.3. After two, a third round did so in 8 of 50 others, by 0.47 eV on average (23% of those formation energies) and up to 1.0. A state with fewer than two unpaired electrons had our DFT code's light search for lower electronic states, and its standard one lowered none of 180 such states. In 139 defects, VASP's r²SCAN levels on the same structures differed by 0.02 eV on average (0.8% of the first layer's HSE06 gap).", "notes": ["In HSE06 these atoms have left their sites in the clean stack, by up to 1.7 Å: in charge +3, Zn57. The energies and levels of such a charge include that rearrangement.", "A cell of twice the area moves HSE06's energy of charge +3 by +0.37 eV, so the values aren't converged to better than that.", "None of the other charges that were tried gave HSE06 a deep level in that range. This cell can't show a shallow level."], "conventions": "Edges, levels and orbitals count from each functional's own valence edge of amorphous In₃GaZn₂O₈, where that layer comes nearest to the defect. A formation energy has the Fermi level there, and exchanges atoms with α-Ga. A solid element has its r²SCAN structure, a dense k-mesh, and no spin unless it's Cr, Mn, Fe, Co or Ni. A hybrid's energy for a metal is a doubtful zero, as the program often warned there of an unstable state, and its search lowered Co and Ni by 0.1 to 0.3 eV an atom. Atoms keep their numbers in the clean stack. The near atoms' places count from the defect's centre, with z across the layers. Each is at its periodic image nearest that, so a bond may cross the cell's edge. An IAO charge is an atom's charge in our DFT code's intrinsic atomic orbitals.", "band_edges_eV": {"HSE06": {"amorphous In₃GaZn₂O₈": {"valence": 0.0, "conduction": 2.26}, "amorphous Al₂O₃": {"valence": -0.46, "conduction": 4.97}}, "HISS": {"amorphous In₃GaZn₂O₈": {"valence": 0.0, "conduction": 3.19}, "amorphous Al₂O₃": {"valence": -0.56, "conduction": 5.95}}, "TASK": {"amorphous In₃GaZn₂O₈": {"valence": 0.0, "conduction": 2.07}, "amorphous Al₂O₃": {"valence": -0.59, "conduction": 5.52}}, "r²SCAN": {"amorphous In₃GaZn₂O₈": {"valence": 0.0, "conduction": 1.18}, "amorphous Al₂O₃": {"valence": -0.48, "conduction": 3.89}}}, "lowest held charges as the Fermi level rises through the gap of amorphous In₃GaZn₂O₈": {"HSE06": ["+3"], "HISS": ["+3"], "TASK": ["+3"], "r²SCAN": ["+3"]}, "charge_states": [{"charge": "+3", "formation_energy_eV": {"HSE06": -7.96, "HISS": -9.75, "r²SCAN": -5.41}, "in_HSE06": {"net_spin_moment_mu_B": 0, "atoms": [{"atom": "Ga271", "bonds_angstrom": {"O242": 1.819, "O127": 1.834, "O232": 1.862, "O140": 1.879}, "bond_angles_degrees": [86.9, 90.2, 99.0, 113.6, 113.7, 145.4], "iao_charge": 1.03}, {"atom": "In17", "bonds_angstrom": {"O131": 2.04, "O95": 2.063, "O75": 2.096, "O243": 2.125, "O64": 2.248}, "iao_charge": 1.14, "iao_charge_in_the_clean_stack": 1.14}, {"atom": "O238", "bonds_angstrom": {"Zn58": 1.875, "In23": 2.141, "In19": 2.156}, "bond_angles_degrees": [107.3, 109.8, 142.7], "iao_charge": -0.97, "iao_charge_in_the_clean_stack": -0.98}, {"atom": "In26", "bonds_angstrom": {"O93": 2.079, "O80": 2.11, "O69": 2.123, "O214": 2.247, "O76": 2.294, "O87": 2.354}, "iao_charge": 1.23, "iao_charge_in_the_clean_stack": 1.22}, {"atom": "O198", "bonds_angstrom": {"Zn51": 1.966, "In4": 2.095, "Ga16": 2.142, "In27": 2.199}, "bond_angles_degrees": [91.3, 94.0, 101.2, 102.0, 115.5, 141.8], "iao_charge": -0.93, "iao_charge_in_the_clean_stack": -0.96}, {"atom": "In30", "bonds_angstrom": {"O78": 2.001, "O206": 2.027, "O218": 2.053, "O242": 2.226}, "bond_angles_degrees": [80.2, 98.4, 106.5, 111.4, 124.4, 126.6], "iao_charge": 1.23, "iao_charge_in_the_clean_stack": 1.2}, {"atom": "O140", "bonds_angstrom": {"Ga271": 1.879, "Zn57": 2.02, "In13": 2.171, "In23": 2.25}, "bond_angles_degrees": [88.2, 88.3, 89.7, 91.7, 140.7, 176.8], "iao_charge": -0.94, "iao_charge_in_the_clean_stack": -0.94}, {"atom": "Zn54", "bonds_angstrom": {"O248": 1.983, "O265": 1.993, "O127": 2.011, "O227": 2.042}, "bond_angles_degrees": [82.2, 89.5, 105.0, 111.1, 111.8, 153.6], "iao_charge": 1.52, "iao_charge_in_the_clean_stack": 1.5}], "new_bonds_angstrom": {"Ga16–O198": 2.14, "In23–O238": 2.14, "In26–O214": 2.25, "In31–O106": 2.42, "Zn54–O227": 2.04, "Zn57–O129": 1.95, "Zn58–O121": 2.14, "O127–Ga271": 1.83, "O140–Ga271": 1.88, "O232–Ga271": 1.86, "O242–Ga271": 1.82}, "broken_bonds_angstrom": {"In17–O238": 2.88, "In26–O198": 3.42, "In30–O140": 3.05, "Zn54–O237": 2.93, "Zn57–O232": 3.63, "Zn58–O227": 3.03, "O97–Al187": 2.51, "Al165–O222": 2.77}, "largest_move_of_a_host_atom_angstrom": {"within 5 Å": 1.68, "beyond": 0.49}, "included_correction_for_periodic_images_eV": 0.31, "near_atoms_angstrom": {"Ga271": [0.0, 0.0, 0.0], "O242": [-0.81, -0.98, 1.3], "O127": [-0.68, 1.69, -0.18], "O232": [1.03, -0.06, -1.55], "O140": [1.56, -0.08, 1.05], "O100": [-1.57, -1.34, -1.61], "Zn57": [1.06, -1.98, 1.53], "In4": [-0.03, 1.7, -2.37], "In23": [2.73, 1.07, -0.49], "In37": [-2.33, -2.03, 0.25], "In30": [-0.54, 0.05, 3.26], "O227": [1.62, 2.69, -1.08], "O75": [-3.34, -0.06, 0.45], "Zn54": [0.24, 3.44, 0.22], "O68": [0.32, -3.44, 0.6], "In33": [-2.79, 2.11, -0.44], "Ga16": [1.63, -1.03, -3.08], "O95": [4.0, -0.46, 0.13], "In13": [3.39, -0.28, 2.2], "O198": [0.7, 0.64, -4.03], "O78": [1.14, 0.88, 3.95], "O206": [-2.38, 0.9, 3.39], "O218": [-0.75, -1.89, 3.91], "O238": [3.77, 0.81, -2.34], "O87": [-0.06, 3.66, -3.03], "Zn51": [-0.6, -0.53, -4.93], "O248": [1.25, 4.69, 1.38], "O265": [-0.74, 4.99, -0.58], "In17": [-5.12, -0.17, -0.65], "O131": [-4.52, -0.84, -2.48], "O243": [-4.85, 1.94, -0.74], "Zn58": [3.75, 2.46, -3.23], "O64": [-5.22, -2.4, -0.42], "In19": [4.66, -0.69, -3.61], "In27": [1.94, 0.9, -5.83], "In26": [-0.75, 3.49, -5.27], "O93": [-2.49, 2.35, -5.4], "O76": [-2.24, 4.74, -4.05], "O69": [0.29, 2.09, -6.49], "O80": [0.71, 5.01, -5.31], "O214": [-1.42, 5.04, -6.75]}}, "change of HSE06's formation energy in a cell of twice the area, eV": 0.37, "higher_forms_without_the_electronic_search": {"HSE06": [{"eV_higher": 0.03, "net_spin_moment_mu_B": 0, "new_bonds_angstrom": {"Ga16–O198": 2.28, "In23–O238": 2.21, "In26–O214": 2.24, "In31–O106": 2.43, "Zn57–O129": 1.96, "O127–Ga271": 1.87, "O140–Ga271": 1.94, "O232–Ga271": 1.86, "O242–Ga271": 1.82}, "broken_bonds_angstrom": {"In26–O198": 3.42, "In30–O140": 2.93, "In31–O206": 2.67, "Zn57–O232": 3.6, "O97–Al187": 2.51, "Al165–O222": 2.77}}], "r²SCAN": [{"eV_higher": 0.08, "net_spin_moment_mu_B": 0, "new_bonds_angstrom": {"Ga16–O198": 2.17, "In23–O238": 2.25, "In26–O214": 2.26, "Zn57–O129": 1.98, "Zn57–O263": 2.19, "O100–Ga271": 2.28, "O127–Ga271": 1.94, "O140–Ga271": 1.95, "Al170–O222": 2.21, "O232–Ga271": 1.86, "O242–Ga271": 1.79}, "broken_bonds_angstrom": {"Ga18–O129": 2.88, "In26–O198": 3.44, "In30–O140": 2.75, "Zn57–O232": 3.58, "Zn57–O242": 3.06, "O97–Al187": 2.55, "Al165–O222": 2.82}}, {"eV_higher": 0.31, "net_spin_moment_mu_B": 0, "new_bonds_angstrom": {"Ga16–O198": 2.22, "In23–O127": 2.23, "In26–O214": 2.26, "In31–O106": 2.48, "In34–O256": 2.45, "Zn48–O67": 2.11, "Zn57–O129": 2.19, "O100–Ga271": 2.01, "O127–Ga271": 2.04, "O232–Ga271": 1.88, "O242–Ga271": 1.8, "O247–Ga271": 1.99}, "broken_bonds_angstrom": {"Ga18–O129": 2.99, "In21–O67": 2.87, "In26–O198": 3.46, "In31–O206": 2.71, "In33–O127": 3.19, "Zn48–O247": 3.47, "Zn57–O232": 3.47, "Zn58–O256": 2.45, "O97–Al187": 2.57, "Al165–O222": 2.73}}, {"eV_higher": 0.91, "net_spin_moment_mu_B": 0, "new_bonds_angstrom": {"In37–O68": 2.23, "O75–Ga271": 1.94, "O100–Ga271": 1.92, "O127–Ga271": 2.02, "Al170–O222": 2.12, "O242–Ga271": 1.83, "O247–Ga271": 1.95}, "broken_bonds_angstrom": {"In37–O75": 3.23, "Zn45–O100": 2.67, "Zn48–O247": 3.51, "O97–Al187": 2.64, "Al165–O222": 2.83}}]}}], "charges_tried_and_not_held": {"HSE06": {"+2": "an electron lay in the stack's own empty states, wholly or in part"}, "r²SCAN": {"+2": "an electron lay in the stack's own empty states, wholly or in part", "+1": "the charge or a change of bonds went elsewhere in the stack", "0": "an electron lay in the stack's own empty states, wholly or in part"}}, "agreement_of_the_functionals": {"formation_energies_of_one_sign": "1 of 1"}, "run_times": ["r²SCAN relaxation in our DFT code (270 atoms): 64 s on 16 vCPUs (AMD EPYC).", "search of the defect's forms with the learned potential PET-MAD, 2 runs (271 atoms): 662 to 891 s each on 16 vCPUs (AMD EPYC).", "r²SCAN single point with a search for lower states in our DFT code (270 atoms): 129 s on 16 vCPUs (AMD EPYC).", "r²SCAN rough single points on the proposed forms in our DFT code, 4 runs (271 atoms): 79 to 178 s each on 16 vCPUs (AMD EPYC 9755, Intel Xeon 6975P-C).", "r²SCAN relaxation in our DFT code, 16 runs (270 to 271 atoms): 13 to 31 s each on one H100.", "relaxations with a learned potential, and not DFT, 2 runs (271 atoms): 11 to 20 s each on one shared H100.", "r²SCAN single point with a search for lower states in our DFT code, 2 runs (271 atoms): 12 to 13 s each on one H100.", "HSE06 relaxation in our DFT code, 2 runs (270 to 540 atoms): 25 to 32 s each on one H200.", "HSE06 single point with a search for lower states in our DFT code (270 atoms): 598 s on 32 vCPUs (AMD EPYC).", "HSE06 relaxation in our DFT code, 4 runs (271 to 541 atoms): 18 to 57 s each on one H100.", "HSE06 single point with a search for lower states in our DFT code (271 atoms): 38 s on one H100.", "HISS single point with a search for lower states in our DFT code (271 atoms): 51 s on one H100.", "HISS single point with a search for lower states in our DFT code (270 atoms): 909 s on 32 vCPUs (Intel Xeon).", "TASK single point with a search for lower states in our DFT code (271 atoms): 13 s on one H100.", "TASK single point with a search for lower states in our DFT code (270 atoms): 136 s on 16 vCPUs (AMD EPYC)."]}